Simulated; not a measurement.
{"fragment": "BH3", "formula": "BH3", "covered_by": "hfac*, 2 in the cell, or 1.3 a nm²", "abbreviations": {"hfac": "hexafluoroacetylacetonate, C5HO2F6"}, "face": "Ru(0001)", "about": "Part of a network of reactions for the thermal atomic layer deposition of Ru on itself. The slab was cut from the crystal at rev-vdW-DF2's lattice (a = 2.711, c = 4.276 Å), and is 6.4 Å thick, with its lowest 50% of atoms held. In rev-vdW-DF2's tests of this slab with Cl, CO and an adatom, a finer k-mesh than the energies' moved an energy of adsorption by up to 0.01 eV (0.5%), a wider cell (where the site was the same) by 0.01 eV (0.6%), and more held layers by 0.07 eV (3.3%), where the percentages are of those energies' mean size.", "method": "Plane-wave PAW DFT in our DFT code. rev-vdW-DF2 made the structures and vibrations, from starts that learned potentials proposed, and r²SCAN+rVV10, optB88-vdW and RPBE are single points on those structures. optB88-vdW is close kin to rev-vdW-DF2, so their agreement shows little. RPBE has no dispersion, so it binds large fragments too weakly, to the slab and to each other. A star marks what is adsorbed. Energies are electronic, with no zero-point energy unless they say so. PET-MAD ran with D3 dispersion. The slab is Ru100, with its lowest 50 atoms held, in a cell of 1.59 nm² by 25 Å, with a dipole correction. Its k-mesh is 2×2 shifted for structures and 3×3 shifted for energies, which are extrapolated from a Gaussian smearing of 0.2 eV. Each energy had a search for lower electronic states. rev-vdW-DF2's also tested for a magnet, and the other methods have spin only where it found one. In a bond or a structure the slab's atoms are marked (s) and the layer's (l), and z is from the slab's highest atom under the layer alone. Atoms count as bonded within 1.22 times the sum of their covalent radii plus 0.1 Å, and hollows of different stacking aren't told apart. Wavenumbers are with the slab held still, so by the reduced mass the stretch of a bond to one of its atoms is too low, by up to about half where that atom is much the lighter. The layer is held still too, so the stretch of a heavy atom's bond to one of its light atoms can be several times too low. The layer's copies are spectators, and whatever the equation names is added to them. Every structure has that same count, which stay whole on the slab but are arranged anew, and its energy is taken against the layer alone, as its own search arranged it, which needn't be the lowest way. What is added can squeeze the spectators into the rest of a small cell, which can cost more than on a wide face at this coverage. Only a metal atom that is added, bare or in a complex, may bond to spectators, and not if one of its ligands is their like. Any other bond to one counts as another species, and so as another step. Whether such a layer would form, or last at a process's temperature, isn't tested here.", "the_layer_alone_in_rev-vdW-DF2": {"copies_by_their_bonds": {"C to 1 Ru (×2); C to 2 Ru; O to 2 Ru (×2)": 2}}, "known_errors": ["Against 9 binding energies of H, O and small molecules on Ru, Rh and Ir, derived from measurements, the mean absolute error was 0.33 eV (29% of the mean size) in rev-vdW-DF2, 0.49 (43%) in r²SCAN+rVV10, 0.33 (29%) in optB88-vdW and 0.29 (25%) in RPBE. In rev-vdW-DF2, all of them were too strong. RPBE's error is mostly that of NH₃ and two alkanes, which it binds too weakly or not at all. In rev-vdW-DF2, 7 differences between them of over 0.2 eV (0.61 on average) were 25% off, and 100% had the right sign. So rev-vdW-DF2 missed our pass mark (0.2 eV and 25%, with differences under 50% off and 85% right in sign). Trends between faces are barely tested. No measured case had a halogen, a precursor or a large ligand, or was on Mo or a compound.", "That check is of clean faces. Among spectators only two values were checked, water's binding among O on Ru and CO's barrier to burning among O on Rh (with 0.44 of a layer, against the measured 0.5), and the mean absolute error was 0.18 eV (20% of the mean size) in rev-vdW-DF2, 0.33 (37%) in r²SCAN+rVV10, 0.18 (21%) in optB88-vdW and 0.27 (30%) in RPBE. These are too few for a pass.", "A lower arrangement may exist. A fragment that is no step's reactant has seldom had such a start.", "Of 161 random states and tops on covered faces, a search twice as long from another seed found one lower by over 0.1 eV for 29 (18%), by 1.12 eV at most, and only a higher one for 25. It found one for 1 of the 2 that had none.", "In 14 random cases with no spin in the narrower cells, VASP's r²SCAN+rVV10 gave the saddles' heights over their two ends within 0.008 eV of this program's on average (1.0% of their mean size), and 0.04 eV at worst."], "search": "The learned potential PET-MAD relaxed 73 starts, and then 32 changes to the lowest. Some were set aside, as it bonded to a spectator (2 starts). Another learned potential relaxed the lowest again. DFT relaxed 4 of the proposed structures.", "reaction": "BH3(g) → BH3*", "its_energy_eV": {"covered": {"rev-vdW-DF2": -3.06, "r²SCAN+rVV10": -3.39, "optB88-vdW": -2.83, "RPBE": -2.4, "range": "0.99 eV, 34% of their mean size (0.56 eV without RPBE)", "signs": "agree"}, "clean": {"rev-vdW-DF2": -3.0, "r²SCAN+rVV10": -3.34, "optB88-vdW": -2.76, "RPBE": -2.37}}, "rise_from_the_clean_face_eV": {"rev-vdW-DF2": -0.06, "r²SCAN+rVV10": -0.06, "optB88-vdW": -0.07, "RPBE": -0.03, "range": "0.04 eV, of values near zero (0.01 eV without RPBE)", "signs": "too near zero to tell"}, "in_rev-vdW-DF2": {"bonded": "B to 3 Ru; H to 1 Ru (×3)", "bonded_on_the_clean_face": "B to 3 Ru; H to 1 Ru (×3)", "bonds_to_the_slab_Å": {"B1–Ru(s)": [2.15, 2.15, 2.15], "H2–Ru(s)": [1.85], "H3–Ru(s)": [1.85], "H4–Ru(s)": [1.85]}, "own_bonds_Å": {"B1–H2": 1.31, "B1–H3": 1.31, "B1–H4": 1.31}, "bader_charge_e": -0.25, "bader_charges_e": {"B1": 0.97, "H2": -0.41, "H3": -0.41, "H4": -0.41}, "work_function_eV": {"the_layer_alone": 5.59, "with_it": 5.53}, "wavenumbers_cm-1": "379 382 474 528 735 741 946 956 1264 1771 1830 1843", "to_the_nearest_spectators_Å": ["H3–F(l) 2.84", "H4–F(l) 3.84"], "structure_Å": "B1 0.00 0.00 1.34; H2 0.00 1.25 1.75; H3 -1.08 -0.62 1.75; H4 1.08 -0.62 1.76; Ru(s) -1.41 -0.80 -0.06; Ru(s) 1.42 -0.81 -0.05; Ru(s) 0.01 1.62 -0.06; F(l) -3.65 0.12 2.73; F(l) 3.19 -3.72 2.58"}, "notes": ["Some of the clean face's values are from a cell of another width."], "run_times": ["a search for a fragment's layers with the learned potential PET-MAD (212 atoms): 6,185 s on 16 vCPUs (AMD EPYC).", "anneals by molecular dynamics, and relaxations with a learned potential, and not DFT (128 atoms): 89 s on one shared H100.", "relaxations with a learned potential, and not DFT, 2 runs (128 to 132 atoms): 2 s each on one shared H100.", "rev-vdW-DF2 relaxation of a slab in our DFT code, 8 runs (128 to 132 atoms): 177 to 399 s each on 16 vCPUs (AMD EPYC, Intel Xeon).", "a run of our DFT code that needed more memory, 2 runs (128 to 132 atoms): 363 to 798 s each on 16 vCPUs (AMD EPYC).", "rev-vdW-DF2 single point on a slab in our DFT code, with a search for lower electronic states, 2 runs (128 to 132 atoms): 429 to 447 s each on 32 vCPUs (AMD EPYC).", "a search for a fragment's poses with the learned potential PET-MAD (104 atoms): 178 s on 16 vCPUs (AMD EPYC).", "a search for a fragment's poses among spectators with the learned potential PET-MAD (132 atoms): 395 s on 16 vCPUs (AMD EPYC).", "rev-vdW-DF2 single point on a slab in our DFT code, with a search for lower electronic states, 2 runs (128 atoms): 69 to 893 s each on 16 vCPUs (AMD EPYC).", "r²SCAN+rVV10 single point on a slab in our DFT code, with a search for lower electronic states, 2 runs (128 to 132 atoms): 506 to 574 s each on 16 vCPUs (AMD EPYC, Intel Xeon).", "optB88-vdW single point on a slab in our DFT code, with a search for lower electronic states, 2 runs (128 to 132 atoms): 141 to 461 s each on 16 vCPUs (AMD EPYC, Intel Xeon).", "RPBE single point on a slab in our DFT code, with a search for lower electronic states, 2 runs (128 to 132 atoms): 119 to 238 s each on 16 vCPUs (AMD EPYC, Intel Xeon).", "rev-vdW-DF2 force constants of an adsorbate by finite differences in our DFT code (132 atoms): 3,210 s on 16 vCPUs (Intel Xeon)."]}